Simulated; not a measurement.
{"formula": "Ti3AuAl2", "space_group": "Cmmm", "property": "magnetic ground state among collinear orders", "method": {"name": "r²SCAN", "program": "dft", "known_error": "On metals with no moment on V to Ni or in an f shell in our tests, it told rightly whether a magnet has a net moment or is an antiferromagnet in 4 of 7, gave moments to 7 of 18 that have no magnetic order, and made weak magnets' moments several times too large. Its competing phases and elements may have used any of our builds. Put on one zero, their energies agreed within 0.13 meV per atom in nine of ten, but about one magnetic run in fifty ended in another state."}, "notes": ["The moments are spins alone, and a site's is that within a sphere whose radius is about 0.4 of its atom's shortest bond.", "A label such as Ti1 counts that element's sites, in the structure's order.", "The values with spin–orbit coupling rest on a further run, with no atom moved and the spins started along c. All the others leave it out.", "r²SCAN can give a metal moments that are too large, or that the real one lacks, and can choose the wrong order."], "caution": "Some of these results are doubtful; see the notes after them.", "structure": {"cell": {"a": 3.922, "b": 11.832, "c": 4.229}, "sites": [["Ti", "2a", 0, 0, 0], ["Ti", "4i", 0, 0.331, 0], ["Au", "2c", 0.5, 0, 0.5], ["Al", "4j", 0, 0.1622, 0.5]], "relaxed_in": "r²SCAN", "starting_structure": "a calculated one from the Open Quantum Materials Database"}, "values": {"magnetic_order": "antiferromagnetic", "kind_of_order_is_decided_in_this_method": true, "net_moment_μB_per_formula_unit": 0.0, "site_moments_μB": {"Ti1": [0.89, -0.89], "Ti2": [0.85, -0.85]}, "with_spin_orbit": {"sizes_of_spin_moments_μB": {"Ti": 0.84}}, "without_it_on_the_same_k_points": {"sizes_of_spin_moments_μB": {"Ti": 0.85}}, "list_of_orders": [{"order": "the ground state's order (spins opposed in none of the Ti2–Ti2 pairs at 2.73 Å, none of the Ti1–Ti2 pairs at 3.90 Å and all of the Ti1–Ti1 pairs at 4.24 Å)", "energy_meV_per_magnetic_atom": -12.3}, {"order": "spins opposed in all of the Ti2–Ti2 pairs at 2.73 Å, all of the Ti1–Ti2 pairs at 3.90 Å and all of the Ti1–Ti1 pairs at 4.24 Å", "energy_meV_per_magnetic_atom": -4.3}, {"order": "parallel spins", "energy_meV_per_magnetic_atom": 0}]}, "ground_state": {"method": "r²SCAN", "program": "dft", "energy_above_hull_meV_per_atom": 0}, "notes_on_the_results": {"notes": ["By their coarse meshes of k-points, the list's energies can be several meV off.", "Spins are parallel out to 4.00 Å, and opposed in all of the Ti1–Ti1 pairs at 4.23 Å and in all of the Ti2–Ti2 pairs at 4.23 Å. The spins form alternating (001) layers, 4.2 Å apart.", "This is the lowest state found from 14 collinear starts. The list's distances and energies, per Ti, are from rougher runs with fewer k-points, on the structure relaxed from parallel spins. With the two compared states relaxed and with the full k-points, this state lies 13.0 meV per Ti below parallel spins. The list leaves out further states, from +2.0 up."]}}